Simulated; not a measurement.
{"material": "amorphous SiO₂/largely crystalline HfO₂ with an oxide layer of 75% Li and 25% Pr", "family": "dipole layers between amorphous silica and largely crystalline hafnia", "design": {"dopant": "Pr", "codopant": "Li", "share": 75}, "added_cations_1e14_per_cm2": {"Li": 5.44, "Pr": 1.81}, "method": "Learned potentials made this structure. NEP89 quenched the two films, and PET-MAD relaxed them, and then, with every mass set to 25 u, melted the middle of the stack at 5000 K, held it at 3200 K for 4.5 ps, cooled it to 1400 K in 9 ps and then to 100 K, and relaxed it. r²SCAN in our DFT code at 500 eV (PAW, Γ point, dipole correction) then relaxed it for up to 12 steps, towards 0.12 eV/Å. Atoms tagged 0 stayed where the potentials put them, and those tagged 2 moved as one body. The undoped stacks' and crystalline oxides' values were calculated beforehand in our DFT code, with the same PAW files. A threshold shift is the vacuum step of a blank, which is the same stack with a layer of HfO₂, less this stack's. The learned potential is poor for open 4f shells, so it melted La in place of Pr, and only the DFT relaxation tells the two apart. There Pr is trivalent, with its 4f electrons held in the core, so their levels are left out of the gap.", "check_against_measurements": "This method missed its check: for six elements, differences between mean shifts were 0.32 V off, where 0.25 was allowed and predicting no change gives 0.44. That supports a large change's direction, and not its size. The other quantities are unchecked. No measured shift was compared for Li. No measured shift was compared for Pr.", "limits": "There is no silicon channel, gate metal or fixed charge, and the layer was put at the interface by hand. The potentials have no explicit long-range electrostatics. PET-MAD's energies favour large dipoles more than r²SCAN's do, so it probably exaggerates differences between layers. The slab's free faces can set its gap. The melt's height is fixed by an assumed volume for each oxide, which the added thickness mostly repeats.", "note": "This is one small glass. Its step scatters from glass to glass by 0.6 to 1.2 V, depending on the layer, so only the mean of many is a prediction. A state's shares are as our DFT code divides it among the atoms, and another division would give other shares.", "caution": "Some of these results are doubtful; see the notes after them.", "zero_of_the_shifts": "The blank only adds HfO₂ to HfO₂, which should shift nothing, yet its vacuum step lies 0.26 ± 0.05 V from that of the stack with no layer, for an unknown cause. So the zero of these shifts is unsure by about that much, and those from the blank were mostly more negative than the measured ones.", "threshold_shift_of_all_cells_V": {"mean": -0.906, "standard_error": 0.068, "cells": 128, "mean_from_the_stack_with_no_layer": -0.641}, "r2SCAN": {"vacuum_step_hafnia_less_silica_eV": -2.11, "slab_gap_eV": 3.19, "highest_filled_state_shares": {"O": 0.93, "Si": 0.05, "Hf": 0.0, "Li": 0.02, "Pr": 0.0}, "lowest_empty_state_shares": {"O": 0.45, "Si": 0.01, "Hf": 0.53, "Li": 0.01, "Pr": 0.0}, "threshold_shift_V": -0.276, "largest_force_left_eV_per_angstrom": 0.106, "dopants": {"Li": {"effective_coordination_number": 2.88, "oxygen_bond_angstrom": 1.914, "share_of_its_oxygens_on_Si": 0.5, "share_of_its_oxygens_on_Hf": 0.56}, "Pr": {"effective_coordination_number": 4.69, "oxygen_bond_angstrom": 2.352, "share_of_its_oxygens_on_Si": 0.73, "share_of_its_oxygens_on_Hf": 0.64}}, "Si_O_Si_bridges": 39, "oxygens_on_one_Si": 18, "O_O_bonds": 0}, "structure_from_the_learned_potentials": {"cell_angstrom": [10.5, 10.5, 28.0], "elements": "O Si Si Si O O O Si O O O Si Si O Si O Si Si Si O Si O O Si O O O Si Si O O O O O Si O O Si O O Si O O O O Si O O Si O O O O Si O Si O O O Si Si O O Si O O O O O O O O Hf O O Hf O O O O Hf O O Hf Hf O Hf O O O Hf O Hf O O O O O Hf O Hf O O O Hf O O Hf O O Hf Hf O O Hf O O O O Hf Hf O O O O Hf O Hf O O Hf O O O Hf O O O Hf O Hf O O Hf O Li O Li O Li Li O Pr Pr O O Li Li", "tags": "11100011111001000110111001011001110001011000001100101011000001110010000121212211121221122211111221212111221211112122221122111122221211222222112111111111111111", "positions_angstrom": [[4.506, 3.136, 12.728], [3.585, 2.961, 11.338], [6.724, 6.933, 9.159], [1.159, 3.825, 6.043], [6.919, 7.622, 6.058], [6.469, 1.469, 6.28], [9.928, 4.24, 9.984], [8.27, 4.425, 10.477], [8.466, 7.396, 13.752], [7.789, 0.819, 11.233], [4.653, 9.521, 11.019], [8.874, 3.632, 6.368], [10.361, 4.846, 8.544], [6.478, 9.29, 15.138], [3.841, 4.795, 5.847], [1.033, 4.197, 7.63], [7.846, 0.888, 6.957], [7.166, 1.448, 9.86], [4.247, 0.204, 10.013], [4.77, 3.497, 5.448], [3.34, 4.899, 15.948], [10.197, 0.889, 10.269], [0.686, 7.055, 13.452], [8.081, 8.376, 6.942], [1.217, 0.791, 8.28], [8.227, 4.85, 11.981], [1.856, 8.238, 7.46], [5.27, 8.855, 14.142], [0.738, 10.332, 9.55], [8.982, 2.022, 6.662], [10.392, 9.069, 8.912], [2.497, 5.604, 14.767], [3.624, 7.384, 12.238], [9.811, 5.184, 14.711], [2.26, 1.358, 7.177], [3.602, 4.779, 7.446], [3.718, 9.927, 8.67], [9.364, 0.962, 11.68], [2.317, 4.683, 5.254], [7.549, 3.036, 9.966], [5.216, 3.115, 14.224], [7.567, 8.204, 8.502], [1.594, 2.268, 6.028], [10.159, 4.002, 5.417], [4.715, 6.122, 5.525], [6.066, 3.047, 6.331], [4.462, 7.814, 15.105], [5.594, 1.088, 9.729], [0.318, 7.854, 7.936], [0.245, 6.421, 8.709], [1.825, 9.894, 10.595], [8.157, 9.908, 6.401], [2.075, 3.42, 11.628], [4.162, 3.597, 8.388], [9.67, 10.308, 12.748], [4.942, 8.056, 11.556], [7.372, 3.883, 5.806], [3.384, 2.216, 7.989], [7.768, 0.681, 8.543], [3.17, 9.232, 7.294], [5.41, 7.195, 6.535], [4.129, 3.778, 10.007], [7.67, 5.702, 9.583], [9.84, 6.798, 14.337], [5.585, 6.609, 8.05], [2.811, 0.039, 6.4], [3.474, 1.36, 10.938], [9.612, 7.793, 6.815], [8.996, 4.578, 7.691], [4.389, 8.449, 6.603], [5.712, 3.369, 7.903], [4.179, 9.969, 13.729], [4.118, 10.482, 22.317], [7.028, 4.969, 19.0], [5.591, 10.483, 20.932], [2.976, 0.002, 18.569], [2.826, 8.74, 22.689], [8.111, 6.981, 20.738], [1.99, 9.041, 15.098], [4.269, 0.099, 16.877], [0.068, 1.697, 17.152], [8.114, 3.482, 20.739], [9.928, 7.875, 15.628], [4.118, 3.483, 22.32], [6.702, 5.235, 21.224], [1.971, 1.504, 13.992], [8.295, 3.306, 18.686], [5.586, 6.984, 20.93], [0.019, 1.732, 22.74], [0.019, 8.734, 22.742], [5.665, 1.671, 17.521], [9.722, 2.169, 15.316], [6.057, 5.273, 17.312], [6.829, 1.909, 19.154], [1.987, 5.153, 19.089], [2.865, 10.484, 20.731], [5.266, 8.731, 22.745], [1.554, 8.876, 18.873], [9.37, 3.482, 22.32], [9.751, 3.804, 17.342], [1.452, 5.237, 21.218], [1.79, 0.367, 16.87], [6.394, 7.233, 17.492], [2.338, 3.794, 16.66], [1.456, 1.735, 21.217], [0.334, 6.986, 20.927], [5.971, 8.204, 12.84], [6.706, 1.733, 21.225], [4.717, 4.416, 15.18], [1.364, 6.964, 17.167], [3.113, 0.473, 15.106], [2.727, 7.019, 18.558], [5.59, 3.484, 20.933], [7.192, 3.034, 16.919], [1.455, 8.735, 21.216], [0.339, 10.484, 20.926], [0.017, 5.234, 22.743], [5.264, 5.234, 22.746], [3.911, 5.93, 17.141], [3.012, 3.368, 18.656], [9.368, 6.983, 22.32], [8.116, 10.477, 20.739], [7.354, 5.416, 15.846], [1.631, 1.849, 18.906], [4.809, 3.629, 17.803], [0.797, 8.866, 16.74], [2.863, 3.485, 20.736], [9.373, 10.481, 22.319], [8.077, 5.235, 22.693], [8.079, 1.735, 22.694], [2.57, 7.419, 13.936], [2.823, 5.239, 22.689], [9.834, 10.283, 16.746], [9.396, 1.605, 18.667], [6.704, 8.733, 21.223], [2.859, 6.992, 20.734], [0.338, 3.485, 20.927], [2.827, 1.736, 22.688], [4.115, 6.985, 22.318], [5.267, 1.733, 22.746], [5.562, 8.898, 17.043], [6.72, 10.337, 17.65], [8.077, 8.732, 22.696], [8.352, 3.765, 15.339], [5.879, 7.253, 10.52], [7.646, 6.544, 12.322], [4.06, 8.624, 18.456], [0.47, 2.751, 10.624], [4.163, 1.574, 18.925], [7.278, 7.093, 15.202], [0.616, 5.137, 17.262], [9.85, 2.394, 12.248], [8.764, 9.89, 14.652], [0.818, 3.471, 13.561], [6.827, 3.134, 14.183], [4.722, 1.882, 15.201], [8.138, 0.267, 18.855], [2.249, 0.346, 12.074]]}, "structure_after_r2SCAN": {"cell_angstrom": [10.5, 10.5, 28.0], "elements": "O Si Si Si O O O Si O O O Si Si O Si O Si Si Si O Si O O Si O O O Si Si O O O O O Si O O Si O O Si O O O O Si O O Si O O O O Si O Si O O O Si Si O O Si O O O O O O O O Hf O O Hf O O O O Hf O O Hf Hf O Hf O O O Hf O Hf O O O O O Hf O Hf O O O Hf O O Hf O O Hf Hf O O Hf O O O O Hf Hf O O O O Hf O Hf O O Hf O O O Hf O O O Hf O Hf O O Hf O Li O Li O Li Li O Pr Pr O O Li Li", "tags": "11100011111001000110111001011001110001011000001100101011000001110010000121212211121221122211111221212111221211112122221122111122221211222222112111111111111111", "positions_angstrom": [[4.382, 3.056, 12.678], [3.497, 2.914, 11.278], [6.747, 6.912, 9.128], [1.159, 3.825, 6.043], [6.919, 7.622, 6.058], [6.469, 1.469, 6.28], [9.911, 4.248, 9.986], [8.253, 4.397, 10.461], [8.347, 7.203, 13.582], [7.765, 0.789, 11.213], [4.677, 9.474, 10.968], [8.874, 3.632, 6.368], [10.361, 4.846, 8.544], [6.335, 9.158, 15.043], [3.841, 4.795, 5.847], [1.033, 4.197, 7.63], [7.846, 0.888, 6.957], [7.155, 1.438, 9.847], [4.252, 0.186, 10.001], [4.77, 3.497, 5.448], [3.223, 4.707, 15.774], [10.197, 0.888, 10.263], [0.576, 6.818, 13.256], [8.081, 8.376, 6.942], [1.217, 0.791, 8.28], [8.114, 4.794, 11.967], [1.856, 8.238, 7.46], [5.144, 8.703, 14.045], [0.732, 10.327, 9.54], [8.982, 2.022, 6.662], [10.392, 9.069, 8.912], [2.443, 5.4, 14.542], [3.554, 7.286, 12.072], [9.72, 4.972, 14.568], [2.26, 1.358, 7.177], [3.602, 4.779, 7.446], [3.718, 9.927, 8.67], [9.338, 0.938, 11.658], [2.317, 4.683, 5.254], [7.546, 3.018, 9.924], [5.109, 2.912, 14.134], [7.567, 8.204, 8.502], [1.594, 2.268, 6.028], [10.159, 4.002, 5.417], [4.715, 6.122, 5.525], [6.066, 3.047, 6.331], [4.326, 7.636, 14.969], [5.582, 1.091, 9.736], [0.318, 7.854, 7.936], [0.245, 6.421, 8.709], [1.804, 9.843, 10.58], [8.157, 9.908, 6.401], [1.988, 3.366, 11.561], [4.162, 3.597, 8.388], [9.668, 10.258, 12.682], [4.889, 7.986, 11.457], [7.372, 3.883, 5.806], [3.384, 2.216, 7.989], [7.768, 0.681, 8.543], [3.17, 9.232, 7.294], [5.41, 7.195, 6.535], [4.094, 3.77, 10.004], [7.696, 5.698, 9.567], [9.725, 6.559, 14.131], [5.585, 6.609, 8.05], [2.811, 0.039, 6.4], [3.43, 1.317, 10.891], [9.612, 7.793, 6.815], [8.996, 4.578, 7.691], [4.389, 8.449, 6.603], [5.712, 3.369, 7.903], [4.06, 9.805, 13.605], [3.917, 10.224, 22.116], [6.841, 4.718, 18.812], [5.39, 10.226, 20.731], [2.799, -0.256, 18.386], [2.625, 8.482, 22.488], [7.91, 6.724, 20.537], [1.853, 8.826, 14.91], [4.094, -0.158, 16.712], [-0.113, 1.441, 16.986], [7.913, 3.225, 20.538], [9.816, 7.631, 15.42], [3.918, 3.225, 22.119], [6.502, 4.978, 21.023], [1.904, 1.337, 13.828], [8.11, 3.055, 18.489], [5.385, 6.726, 20.729], [-0.182, 1.474, 22.539], [-0.182, 8.476, 22.542], [5.479, 1.424, 17.346], [9.663, 2.004, 15.159], [5.91, 5.008, 17.1], [6.634, 1.671, 18.972], [1.782, 4.905, 18.884], [2.664, 10.226, 20.531], [5.065, 8.474, 22.544], [1.362, 8.62, 18.681], [9.17, 3.225, 22.12], [9.594, 3.563, 17.2], [1.251, 4.979, 21.017], [1.612, 0.129, 16.695], [6.251, 6.97, 17.269], [2.201, 3.587, 16.418], [1.255, 1.477, 21.016], [0.134, 6.728, 20.726], [5.892, 8.07, 12.769], [6.505, 1.475, 21.024], [4.656, 4.225, 15.101], [1.229, 6.731, 16.932], [2.961, 0.263, 14.965], [2.539, 6.767, 18.363], [5.39, 3.226, 20.732], [7.025, 2.779, 16.719], [1.254, 8.478, 21.015], [0.139, 10.227, 20.726], [-0.184, 4.976, 22.542], [5.063, 4.976, 22.545], [3.761, 5.719, 16.98], [2.813, 3.121, 18.454], [9.167, 6.726, 22.119], [7.916, 10.219, 20.539], [7.265, 5.162, 15.687], [1.43, 1.605, 18.711], [4.629, 3.396, 17.668], [0.64, 8.639, 16.544], [2.662, 3.228, 20.535], [9.172, 10.223, 22.118], [7.876, 4.978, 22.493], [7.878, 1.478, 22.494], [2.45, 7.242, 13.73], [2.622, 4.981, 22.488], [9.652, 10.033, 16.517], [9.187, 1.337, 18.475], [6.503, 8.476, 21.022], [2.658, 6.735, 20.533], [0.137, 3.228, 20.727], [2.626, 1.478, 22.488], [3.914, 6.727, 22.117], [5.066, 1.475, 22.545], [5.378, 8.63, 16.908], [6.493, 10.059, 17.581], [7.876, 8.475, 22.495], [8.237, 3.519, 15.134], [5.888, 7.185, 10.488], [7.432, 6.478, 12.129], [3.872, 8.37, 18.308], [0.401, 2.74, 10.601], [3.955, 1.332, 18.738], [7.131, 6.819, 15.026], [0.414, 4.931, 17.034], [9.767, 2.389, 12.222], [8.615, 9.531, 14.437], [0.814, 3.34, 13.551], [6.709, 2.864, 14.021], [4.583, 1.689, 15.103], [7.958, -0.006, 18.664], [2.128, 0.355, 12.023]]}, "notes_on_the_results": {"known_limit": "Where our DFT code holds a lanthanide's 4f shell in the core, it uses pslibrary's PAW files with an added f projector. That projector was set by agreement with VASP, so a repeat in VASP isn't wholly independent. "}, "run_times": ["melt and quench of 2 cells with the learned potential PET-MAD, 64 runs (158 atoms): 2,025 to 6,160 s each on 4 vCPUs (AMD EPYC, Intel Xeon).", "r²SCAN relaxation in our DFT code, 128 runs (158 atoms): 114 to 981 s each on 16 vCPUs (AMD EPYC, Intel Xeon).", "HSE06 single point in our DFT code, 4 runs (158 atoms): 711 to 928 s each on 16 vCPUs (Intel Xeon)."]}